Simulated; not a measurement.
{"formula": "LuY3O6", "space_group": "C2", "property": "point defect", "of": {"defect": "interstitial H"}, "method": {"name": "r²SCAN supercell at one k-point, searched from several starting structures in PBEsol, corrected for its size, and set against HSE06's band edges", "program": "VASP 6.6.1, with our DFT code for the band edges and the permittivity, and pydefect 0.10.1 for the correction", "known_error": "Hydrogen's levels were 0.07 eV from measured ones on average in eight semiconductors, though in wide gaps it came out deep where a shallow state is also seen; formation energies were 0.5 eV off for Schottky and Frenkel pairs, nearly all in halides, and a like calculation of neutral oxygen vacancies was 0.8 eV off."}, "notes": ["Charges from +1 to −1 were calculated, in a supercell of 80 atoms whose images lie 10.5 Å apart. There, at one mean-value k-point, away from Γ, VASP relaxed eleven defect structures with PBEsol, and then, with r²SCAN, the best at each charge that the defect held. A relaxation stops, often at its first step in the second functional, once it is predicted to gain under 4 meV more in the first or 8 meV in the second, and that gain is counted. One that runs out of steps may have up to 50 meV left. The size correction (after Kumagai and Oba) uses a static permittivity of 12.7 to 12.9 by axis.", "Only its likeliest places were calculated, so a lower one may have been missed. Only the nearest neighbours are listed, so longer bonds may be left out. HSE06 often makes so wide a gap too narrow, by a few tenths of an eV or, in the widest, by over 2 eV, so levels may lie further from one edge or both than is given, and one just inside the true gap may be missed. The edges' error also passes into the formation energies of charged states, and of those with a shallow or localised carrier.", "The remaining notes are on the crystal's structure and ground state.", "The gap in r²SCAN is typically 20 to 30% too narrow, by our tests."], "structure": {"cell": {"a": 14.913, "b": 10.548, "c": 10.543, "beta": 134.99}, "sites": [["Lu", "2a", 0, 0, 0], ["Lu", "2a", 0, 0.498, 0], ["Lu", "4c", 0.249, 0.2819, 0.2166], ["Y", "2b", 0, 0.0636, 0.5], ["Y", "2b", 0, 0.5656, 0.5], ["Y", "4c", 0.0009, 0.2808, 0.2478], ["Y", "4c", 0.0005, 0.7827, 0.7504], ["Y", "4c", 0.2174, 0.5319, 0.4671], ["Y", "4c", 0.2187, 0.0319, 0.969], ["Y", "4c", 0.249, 0.7819, 0.2809], ["O", "4c", 0.0959, 0.6501, 0.2038], ["O", "4c", 0.0981, 0.4119, 0.4879], ["O", "4c", 0.0995, 0.1517, 0.995], ["O", "4c", 0.1017, 0.9104, 0.7087], ["O", "4c", 0.128, 0.9249, 0.2778], ["O", "4c", 0.1285, 0.423, 0.9793], ["O", "4c", 0.1301, 0.1409, 0.4787], ["O", "4c", 0.1305, 0.6427, 0.7814], ["O", "4c", 0.1395, 0.8818, 0.0202], ["O", "4c", 0.1409, 0.1842, 0.7626], ["O", "4c", 0.1417, 0.3798, 0.2587], ["O", "4c", 0.1432, 0.6863, 0.5239]], "relaxed_in": "r²SCAN", "starting_structure": "a guess, made by putting other elements into another crystal's structure, and relaxing or resizing it with learned potentials"}, "values": {"host_band_gap_eV": 5.59, "stable_charges": [1, -1], "transition_levels": [{"charges": "+1/-1", "above_valence_band_eV": 3.32, "below_conduction_band_eV": 2.27}], "formation_energy_with_fermi_level_at_valence_band_top_eV": {"+1": -1.89, "-1": 4.75}, "formation_energy_with_fermi_level_in_mid_gap_eV": 0.9, "growth_for_these_energies": {"favours_the_defect": "most", "chemical_potentials_from_elements_at_0_K_eV": {"H": -0.71}, "in_equilibrium_with": ["H₂ gas at 1000 K and 1 bar"]}}, "ground_state": {"method": "r²SCAN", "program": "our DFT code", "energy_above_hull_meV_per_atom": 2, "magnetic_order": "none"}, "notes_on_the_results": {"notes": ["Aligned by the mean electrostatic potential, HSE06's valence-band top lies 0.84 eV below r²SCAN's, and its conduction-band bottom 0.24 eV above r²SCAN's, whose gap is 4.51 eV with the supercell's settings. Unless it is said below, a deep level stays put while those edges move, so its depth changes by that edge's shift.", "The level (+1/−1) takes more than one electron at once (negative U), and there the charge 0 lies 1.45 eV higher.", "At a charge of +1, it has 1 O at 1.01 Å. At a charge of −1, it has 4 Y at 2.28 to 2.31 Å and 6 O at 2.52 to 2.58 Å.", "With the Fermi level at the valence-band top, the formation energy is 2.87 eV at a charge of 0. By these runs that charge is never stable.", "H₂ is taken as no richer than at 1000 K and 1 bar, and all else is at 0 K. Steam and hydrogen's other gaseous compounds are counted only as solids at 0 K, so in a crystal that hydrogen reduces easily the true formation energy is higher. With the Fermi level less than 1.89 eV above the valence-band top, or less than 0.84 eV below the conduction-band bottom, its energy is below zero, so it would form until it had pushed the Fermi level back."]}, "run_times": {"this_property": ["Our DFT code, r²SCAN single point (40 atoms, 24 k-points): 16 s on 16 vCPUs (AMD EPYC).", "Our DFT code, HSE06 single point with band energies (40 atoms, 2×2×2 k-mesh, bands at 2 k-points): 5.1 min on 16 vCPUs (AMD EPYC).", "Our DFT code, r²SCAN single point with band energies (40 atoms, 32 k-points, bands at 4 k-points): 25 s on 16 vCPUs (AMD EPYC).", "Our DFT code, r²SCAN DFPT Γ-point phonons, permittivity and Born charges with their ground state (40 atoms, 24 k-points, further k-points of its own for the field's response): 5.0 min on 16 vCPUs (AMD EPYC).", "pydefect, finite-size charge corrections, 11 runs: 2 to 3 s each on 4 vCPUs (Intel Xeon), summing to 23 s.", "Its runs, timed or not, include those on the perfect crystal, and any on an element, but not those behind its hull of competing phases."]}}